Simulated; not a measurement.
{"film": "amorphous In–Ga–Zn oxide (In:Ga:Zn = 1:2:1)", "defect": "an oxygen vacancy", "method": "Plane-wave PAW DFT in VASP 6.6.1, with the potentials In_d, Ga_d_GW, Zn, O and H, at 450 eV, in a periodic amorphous cell of about 72 metal atoms, made self-consistent at the one k-point (¼, ¼, ¼). Each run begins with a rough one in PBEsol, which in a charged cell gives a BRMIX warning, as it starts from neutral atoms. Every run is a single point at a structure that r²SCAN relaxed in our DFT code, in a cell that a learned potential had quenched. A defect's structure is a minimum from a search about one site. It needn't be the lowest there, nor its charge the stable one. The cell has one defect for about 100 O, and a uniform background cancels any charge. Its O are matched to the perfect film's by the least movement, which also names any vacant site, and a distance from the defect is from the nearest of that site and its H. r²SCAN and LAK are meta-GGAs, and HSE06 is a screened hybrid. A quadrupole coupling, as NMR sees it, is C_Q = eQV_zz/h, where V_zz is the largest principal value in size of the electric field gradient at the nucleus, with the atoms at rest and no spin. η is that tensor's asymmetry, from 0 to 1, and near 1 the sign of C_Q means little. Q is 2.85783 for ²H, −25.58 for ¹⁷O, 772 for ¹¹⁵In, 107 for ⁷¹Ga and 122 for ⁶⁷Zn, in mb (Pyykkö, Mol. Phys. 116, 1328, 2018), the last good to 8%. The cores are frozen, so their polarisation is left out. The atoms described are any H, any hydroxyl's O, the nearest metal to any H on metal and, where electrons are trapped, the nearby metal or pair of metals whose spheres gain most s electrons in r²SCAN. Beside an H, those must also match the metals that hold the electrons in our DFT code. If that leaves no O or no metal, the most changed one is added, which is that within 4 Å whose 1s level the defect moves most, up or down. In, Ga and Zn count as bonded to O within 2.65, 2.35 and 2.5 Å, and to H within 2.45, 2.2 and 2.25, and H to O within 1.3.", "film's_making": "The film is modelled by 8 cubic, periodic and stoichiometric cells of 171 atoms, with no surface and no hydrogen of their own. A learned potential cooled each from a melt, at 10 K/ps from 1,900 to 700 K, at no pressure. r²SCAN relaxed the cells to zero pressure, though a cube keeps a shear stress of about 1 GPa, and aged them: it put a vacancy (neutral, and +2) or a proton at each O, or a hydride beside each metal atom, relaxed, undid that and relaxed again, and kept any form that was over 0.04 eV lower with no O–O or metal–metal bond. A wider search can still find lower ones. A sputtered or ALD film isn't made so, and its structure may differ.", "known_errors": "Against PySCF's r²SCAN with all electrons in 11 small molecules, the gradients at In, Ga and Zn were on average 10 to 12% too small with the usual potentials, and 2 to 4% with semicore ones, which free the next s and p shells. With either they were about 4% too small at O, and 3% too large at H. In four cells of amorphous InGaZnO₄, semicore potentials raised In's by 10%, Ga's by 9% and Zn's by 4%. No value here is corrected for that. In five defects' cells with the usual potentials, a cutoff of 600 eV or four k-points moved an element's in r²SCAN by under 1% on average. No larger cell was tried, and no second code has repeated a film.", "lab_check": "Against seven measured couplings of Zn, Ga and O in crystalline oxides and hydroxides, r²SCAN's median miss was 20%, which misses our bar of 15%, LAK's 20% and HSE06's 18%. r²SCAN's were 20 to 26% too small at three Ga, 43% at the one Zn, and up to 17% too large at three O. With semicore potentials, which we tried afterwards, its median miss was 18%. We found none at In or H, or in a film.", "series": "Quadrupole couplings: oxygen vacancies in amorphous In–Ga–Zn oxide (In:Ga:Zn = 1:2:1)", "cell": {"name": "cell 1, site 118", "atoms_with_no_defect": "In18 Ga36 Zn18 O99", "side_Å": 12.86, "film's_density_g/cm³": 5.66}, "charge": "+2", "metals_about_the_vacant_site_in_the_perfect_film": "InGa2Zn", "atoms_within_4_Å_of_the_defect_or_described_below,_by_their_numbers_in_this_cell,_xyz_in_Å": "the vacant site: 0.00 0.00 0.00; Ga 35: -1.78 -0.60 1.44; O 159: -0.33 -0.14 2.46; Zn 70: 1.30 1.01 1.86; In 10: -1.52 1.27 -1.56; O 144: -2.50 0.51 0.14; O 86: 1.42 -2.34 0.71; Ga 32: 1.71 -2.01 -1.05; O 161: 0.37 1.37 -2.47; O 88: 0.32 -1.84 -2.20; O 154: -1.54 -2.33 0.88; O 136: 1.66 2.54 0.00; O 87: -1.26 2.94 -0.32; O 96: 2.94 -0.63 -1.17; O 134: -1.76 -0.56 -2.78; O 122: 0.47 2.70 2.23; Ga 19: -0.02 -3.31 1.33; Ga 18: 1.71 2.57 -1.81; O 145: 2.93 0.12 2.13; Ga 29: 0.18 3.60 0.59; In 7: 0.16 -0.41 -3.77; Ga 26: -1.28 -2.89 -2.21; Zn 65: -2.84 2.58 0.70; Zn 67: 3.11 -1.73 1.61", "nuclei": [{"nucleus": "¹⁷O of atom 159", "is": "the most changed O within 4 Å", "neighbours_(and_how_many_O_each_metal_has)": "Ga at 1.83 Å (4 O), Ga at 1.90 Å (4 O), Zn at 2.08 Å (4 O)", "from_the_defect_Å": 2.48, "in_the_perfect_film": "Ga at 1.84 Å (5 O), Ga at 1.85 Å (4 O), Zn at 2.16 Å (5 O), Zn at 2.44 Å (5 O)", "moved_from_there_Å": 0.22, "in_the_perfect_film_in_r²SCAN": {"C_Q_MHz": 3.95, "η": 0.73}, "C_Q_MHz": {"r²SCAN": 5.92, "LAK": 5.66, "HSE06": 6.08}, "η": {"r²SCAN": 0.2, "LAK": 0.2, "HSE06": 0.21}}, {"nucleus": "⁶⁷Zn of atom 70", "is": "the most changed metal within 4 Å", "neighbours": "O at 1.87, 1.92, 2.08 and 2.44 Å; nearest metal Ga at 3.10 Å", "from_the_defect_Å": 2.49, "in_the_perfect_film": "O at 1.95, 2.00, 2.07, 2.16 and 2.33 Å; nearest metal Ga at 3.00 Å", "moved_from_there_Å": 0.42, "in_the_perfect_film_in_r²SCAN": {"C_Q_MHz": 14.7, "η": 0.73}, "C_Q_MHz": {"r²SCAN": -37.5, "LAK": 37.8, "HSE06": -39.2}, "η": {"r²SCAN": 0.98, "LAK": 0.99, "HSE06": 0.93}}], "other_atoms_within_4_Å": {"columns": "the atom (and its neighbours), its distance from the defect in Å, C_Q in MHz in the perfect film in r²SCAN, the same here in r²SCAN, LAK and HSE06, and η here in r²SCAN", "rows": ["Ga 35 (4 O, was 5 O) 2.36 15.0 14.6 14.5 15.2 0.69", "In 10 (5 O, was 6 O) 2.52 159 268 264 284 0.15", "O 144 (InGaZn2) 2.56 1.65 2.50 2.30 2.67 0.65", "O 86 (Ga2Zn) 2.83 5.17 5.54 5.11 5.77 0.44", "Ga 32 (4 O) 2.84 10.8 16.9 17.1 17.6 0.37", "O 161 (In3Ga) 2.85 -2.66 -2.94 -2.75 -3.04 0.65", "O 88 (InGa2, was InGa2Zn) 2.88 -2.25 4.49 4.14 4.71 0.89", "O 154 (Ga2Zn) 2.93 4.70 4.48 4.09 4.72 0.56", "O 136 (Ga2Zn2) 3.03 2.84 2.49 2.34 2.62 0.53", "O 87 (InGaZn) 3.22 4.60 4.91 4.55 5.12 0.80", "O 96 (Ga3) 3.22 5.09 3.39 3.15 3.48 0.76", "O 134 (In2Ga, was In2Ga2) 3.34 -1.85 -1.82 -1.71 -1.93 0.85", "O 122 (GaZn3) 3.53 -2.49 -3.06 -3.02 -3.10 0.12", "Ga 19 (4 O) 3.57 11.1 11.1 11.1 11.5 0.70", "Ga 18 (4 O) 3.58 20.6 19.1 19.2 19.7 0.95", "O 145 (GaZn2) 3.62 5.72 5.73 5.29 5.91 0.27", "Ga 29 (4 O) 3.65 21.3 19.9 20.1 20.7 0.49", "In 7 (6 O) 3.80 64 -86 -85 -92 0.27", "Ga 26 (4 O, was 5 O) 3.85 -12.8 -15.4 -15.4 -15.9 0.43", "Zn 65 (4 O) 3.90 19.2 22.8 23.2 23.2 0.81", "Zn 67 (4 O) 3.90 -15.0 -14.9 -14.9 -15.4 0.31"]}, "run_times": ["r²SCAN ground state, with core levels and field gradients, in VASP, 2 runs (170 to 171 atoms): 694 to 993 s each on 16 vCPUs (AMD EPYC).", "LAK ground state, with core levels and field gradients, in VASP (170 atoms): 1,500 s on 16 vCPUs (AMD EPYC).", "HSE06 ground state, with core levels and field gradients, in VASP (170 atoms): 2,697 s on 16 vCPUs (AMD EPYC)."]}